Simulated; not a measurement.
{"formula": "Pb2ZnNpO6", "space_group": "P2_1/c", "property": "Bader charges", "method": {"name": "r²SCAN+U (U = 1 eV on Np), with Bader's analysis of the density", "program": "our DFT code", "known_error": "In our tests on over 100 crystals, our DFT code's and VASP's mean charges of an element differed by 0.01 e in the median, and by about 0.3 e at most, in perchlorates, where our DFT code's match a calculation with all the electrons."}, "notes": ["Sites are numbered by element in the order of the structure's list, and are given only where an element's atoms differ by 0.05 e or more.", "A Bader charge is not an oxidation state: in a salt it's usually smaller, and in an alloy it also counts how the atoms share the space.", "Our own script averages the atoms' charges, and gives any maximum of the density on a bond between two like atoms of a non-metal or metalloid to those atoms.", "The values leave out spin–orbit coupling.", "The remaining notes are on the crystal's structure and ground state.", "The ground state's moments on neptunium are the spins alone, without the orbital moments that spin–orbit coupling brings. The real moments on neptunium, and their order, may be quite different, or they may vanish.", "With spin–orbit coupling a gap in r²SCAN+U is usually too narrow, so it needn't be nearer the real one than the gap without.", "r²SCAN+U can choose the wrong magnetic order, or give one to a crystal that really has none."], "values": {"mean_charges_e": {"Pb": 1.42, "Zn": 1.41, "Np": 2.75, "O": -1.16}, "charges_of_unlike_sites_e": {"O1": -1.19, "O2": -1.16, "O3": -1.14}, "mean_basin_volumes_Å3": {"Pb": 20.2, "Zn": 8.9, "Np": 13.5, "O": 12.8}}, "structure": {"cell": {"a": 5.778, "b": 5.809, "c": 10.094, "beta": 124.43}, "sites": [["Pb", "4e", 0.2321, 0.0352, 0.7445], ["Zn", "2a", 0, 0, 0], ["Np", "2d", 0.5, 0, 0.5], ["O", "4e", 0.1843, 0.0209, 0.2481], ["O", "4e", 0.2304, 0.7014, 0.0222], ["O", "4e", 0.3281, 0.2169, 0.029]], "relaxed_in": "r²SCAN+U (U = 1 eV on Np)", "starting_structure": "a calculated one from the Alexandria database"}, "ground_state": {"method": "r²SCAN+U", "program": "our DFT code", "energy_above_hull_meV_per_atom": 52, "magnetic_order": "antiferromagnetic"}, "run_times": {"this_property": ["Our DFT code, r²SCAN+U single point with Bader charges (20 atoms, 150 k-points, spin-polarised): 92 s on 16 vCPUs (Intel Xeon)."]}}